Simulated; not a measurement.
{"formula": "MoTe3", "space_group": "P2_1/c", "property": "electric field gradients and quadrupole couplings", "method": {"name": "r²SCAN+rVV10", "program": "dft", "known_error": "In our tests on 74 crystals, none a known magnet or with a U, 83 quadrupole couplings lay typically 10% from the measured ones, but small ones can be far off, and in four salts with nearly degenerate d orbitals Fe's Mössbauer splittings were mostly 1.6 to 3 times too large."}, "notes": ["The gradients are for atoms at rest. Vzz is the tensor's principal value of largest size. A coupling is the size of eQVzz/h, for the isotope's tabulated quadrupole moment Q (Stone, IAEA, INDC(NDS)-0833, 2021). A site's number counts its element's sites in the structure's order.", "Spin–orbit coupling is left out, which can move the gradients at and beside Te. In our tests it moved some heavy elements' by next to nothing, and Bi's in Bi₂Se₃ by over half.", "The gradients are those of the magnetic state, whose order, uneven filling of the orbitals or slight distortion can give a site a gradient or an asymmetry that the structure's symmetry forbids. Where it makes a site's atoms differ, the largest is given. An NQR line leaves out the hyperfine field of that order, which would split it.", "The remaining notes are on the crystal's structure and ground state.", "r²SCAN+rVV10 can choose the wrong magnetic order, or give one to a crystal that really has none."], "caution": "The crystal's structure or ground state is in some doubt; see the notes after the results.", "structure": {"cell": {"a": 8.119, "b": 10.866, "c": 11.326, "beta": 117.22}, "sites": [["Mo", "4e", 0.0003, -0.0003, 0.1377], ["Mo", "4e", 0.0293, 0.743, 0.5097], ["Te", "4e", 0.1841, 0.1223, 0.3875], ["Te", "4e", 0.1831, 0.1213, 0.7317], ["Te", "4e", 0.2668, 0.0996, 0.088], ["Te", "4e", 0.2753, 0.5609, 0.0887], ["Te", "4e", 0.2843, 0.6613, 0.4382], ["Te", "4e", 0.2848, 0.6628, 0.7501]], "relaxed_in": "r²SCAN+rVV10", "starting_structure": "a guess, made by putting other elements into another crystal's structure, and relaxing or resizing it with learned potentials"}, "values": {"sites": {"Mo1": {"Vzz_1e21_V_per_m2": -2.87, "asymmetry": 0.59, "Vzz_axis": "towards a neighbouring Te", "isotope": "95Mo", "quadrupole_coupling_size_MHz": 1.53, "highest_NQR_line_MHz": 0.433}, "Mo2": {"Vzz_1e21_V_per_m2": -4.05, "asymmetry": 0.59, "Vzz_axis": "towards a neighbouring Te", "isotope": "95Mo", "quadrupole_coupling_size_MHz": 2.15, "highest_NQR_line_MHz": 0.609}, "Te1": {"Vzz_1e21_V_per_m2": 60.3, "asymmetry": 0.69}, "Te2": {"Vzz_1e21_V_per_m2": 60.1, "asymmetry": 0.7}, "Te3": {"Vzz_1e21_V_per_m2": -20.2, "asymmetry": 0.06}, "Te4": {"Vzz_1e21_V_per_m2": -60.5, "asymmetry": 0.12}, "Te5": {"Vzz_1e21_V_per_m2": 42.6, "asymmetry": 0.77}, "Te6": {"Vzz_1e21_V_per_m2": 41.9, "asymmetry": 0.76}}}, "ground_state": {"method": "r²SCAN+rVV10", "program": "dft", "energy_above_hull_meV_per_atom": 58, "magnetic_order": "antiferromagnetic"}, "notes_on_the_results": {"notes": ["By Löwdin's projections, Mo1's d orbitals hold 5.48 electrons, and dxy + dx²−y² − (dxz + dyz)/2 − dz² is −0.08, with z along the axis of Vzz; Mo2's d orbitals hold 5.37 electrons, and dxy + dx²−y² − (dxz + dyz)/2 − dz² is −0.15, with z along the axis of Vzz. These counts move charge from anions to cations, so they compare only between sites with like neighbours, and to about 0.03 electron. A positive imbalance makes Vzz more positive, but uneven p orbitals, which aren't counted, often outweigh it.", "The remaining notes are on the crystal's structure and ground state.", "The ground state's band edges weren't searched for again with spin–orbit coupling, so its gap with that may be too wide.", "Calculated moments can open a gap as narrow as this crystal's in one that is really a metal, as r²SCAN's do in TaSe₂, though a real gap may also be wider."]}, "run_times": {"this_property": ["r²SCAN+rVV10 single point with electric field gradients (32 atoms, 48 k-points, spin-polarised): 4.7 min on 16 vCPUs (AMD EPYC).", "r²SCAN+rVV10 single point (32 atoms, 48 k-points, spin-polarised): 6.0 min on 16 vCPUs (AMD EPYC).", "Together these used 2.9 vCPU-hours."]}}